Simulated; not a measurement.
{"film": "amorphous In–Ga–Zn oxide (In:Ga:Zn = 4:2:3)", "defect": "one added H", "method": "Plane-wave PAW DFT in VASP 6.6.1, with the potentials In_d, Ga_d_GW, Zn, O and H, at 450 eV, in a periodic amorphous cell of about 72 metal atoms, made self-consistent at the one k-point (¼, ¼, ¼). Each run begins with a rough one in PBEsol, which in a charged cell gives a BRMIX warning, as it starts from neutral atoms. Every run is a single point at a structure that r²SCAN relaxed in our DFT code, in a cell that a learned potential had quenched. A defect's structure is a minimum from a search about one site. It needn't be the lowest there, nor its charge the stable one. The cell has one defect for about 100 O, and a uniform background cancels any charge. Its O are matched to the perfect film's by the least movement, which also names any vacant site, and a distance from the defect is from the nearest of that site and its H. r²SCAN and LAK are meta-GGAs, and HSE06 is a screened hybrid. A quadrupole coupling, as NMR sees it, is C_Q = eQV_zz/h, where V_zz is the largest principal value in size of the electric field gradient at the nucleus, with the atoms at rest and no spin. η is that tensor's asymmetry, from 0 to 1, and near 1 the sign of C_Q means little. Q is 2.85783 for ²H, −25.58 for ¹⁷O, 772 for ¹¹⁵In, 107 for ⁷¹Ga and 122 for ⁶⁷Zn, in mb (Pyykkö, Mol. Phys. 116, 1328, 2018), the last good to 8%. The cores are frozen, so their polarisation is left out. The atoms described are any H, any hydroxyl's O, the nearest metal to any H on metal and, where electrons are trapped, the nearby metal or pair of metals whose spheres gain most s electrons in r²SCAN. Beside an H, those must also match the metals that hold the electrons in our DFT code. If that leaves no O or no metal, the most changed one is added, which is that within 4 Å whose 1s level the defect moves most, up or down. In, Ga and Zn count as bonded to O within 2.65, 2.35 and 2.5 Å, and to H within 2.45, 2.2 and 2.25, and H to O within 1.3.", "film's_making": "The film is modelled by 6 cubic, periodic and stoichiometric cells of 168 atoms, with no surface and no hydrogen of their own. A learned potential cooled each from a melt, at 10 K/ps from 1,900 to 700 K, at no pressure. 2 more of this film's cells were dropped for beginning to crystallise. r²SCAN relaxed the cells to zero pressure, though a cube keeps a shear stress of about 1 GPa, and aged them: it put a vacancy (neutral, and +2) or a proton at each O, or a hydride beside each metal atom, relaxed, undid that and relaxed again, and kept any form that was over 0.04 eV lower with no O–O or metal–metal bond. A wider search can still find lower ones. A sputtered or ALD film isn't made so, and its structure may differ.", "known_errors": "Against PySCF's r²SCAN with all electrons in 11 small molecules, the gradients at In, Ga and Zn were on average 10 to 12% too small with the usual potentials, and 2 to 4% with semicore ones, which free the next s and p shells. With either they were about 4% too small at O, and 3% too large at H. In four cells of amorphous InGaZnO₄, semicore potentials raised In's by 10%, Ga's by 9% and Zn's by 4%. No value here is corrected for that. In five defects' cells with the usual potentials, a cutoff of 600 eV or four k-points moved an element's in r²SCAN by under 1% on average. No larger cell was tried, and no second code has repeated a film.", "lab_check": "Against seven measured couplings of Zn, Ga and O in crystalline oxides and hydroxides, r²SCAN's median miss was 20%, which misses our bar of 15%, LAK's 20% and HSE06's 18%. r²SCAN's were 20 to 26% too small at three Ga, 43% at the one Zn, and up to 17% too large at three O. With semicore potentials, which we tried afterwards, its median miss was 18%. We found none at In or H, or in a film.", "series": "Quadrupole couplings: added H atoms in amorphous In–Ga–Zn oxide (In:Ga:Zn = 4:2:3)", "cell": {"name": "cell 1, site 87", "atoms_with_no_defect": "In32 Ga16 Zn24 O96", "side_Å": 12.83, "film's_density_g/cm³": 6.04}, "charge": "−1", "hydrogen_is": "H on metal", "atoms_within_4_Å_of_the_defect_or_described_below,_by_their_numbers_in_this_cell,_xyz_in_Å": "H 168: 0.00 0.00 0.00; In 21: 1.63 -0.59 0.19; In 28: -1.25 0.37 -1.64; O 87: -2.23 0.04 0.91; O 131: -0.48 2.36 0.75; O 147: -0.64 -1.79 -1.79; O 152: 0.46 1.54 -2.13; O 84: 0.37 -0.44 2.66; Zn 67: -0.61 -2.83 -0.21; Ga 47: -1.44 -0.77 2.47; O 91: 2.05 -0.93 -1.95; O 101: 2.65 1.41 0.14; In 23: 1.09 2.81 -0.54; Ga 36: -2.29 1.91 0.75; O 77: 1.12 -2.80 0.72; O 163: -1.37 -2.52 1.82; O 72: -2.67 2.07 -1.08; Zn 65: 0.53 -1.15 -3.41; O 80: -3.16 -0.67 -1.89; O 130: 3.53 -1.50 0.24; Zn 48: 2.37 0.85 -2.96; O 85: -1.14 -0.08 -3.71", "about_this_form": ["This form came from a search for H on metal, which usually isn't the lowest at this charge: in r²SCAN a hydroxyl beside a metal–metal bond is often lower."], "nuclei": [{"nucleus": "²H of atom 168", "is": "an H on metal", "neighbours_(and_how_many_O_each_metal_has)": "In at 1.75 Å (4 O), In at 2.09 Å (5 O); nearest O at 2.41 and 2.52 Å", "C_Q_MHz": {"r²SCAN": 0.067, "LAK": 0.07, "HSE06": 0.068}, "η": {"r²SCAN": 0.14, "LAK": 0.14, "HSE06": 0.14}}, {"nucleus": "¹⁷O of atom 85", "is": "the most changed O within 4 Å", "neighbours_(and_how_many_O_each_metal_has)": "Zn at 1.94 Å (4 O), Zn at 2.00 Å (5 O), Zn at 2.01 Å (5 O), In at 2.13 Å (5 O)", "from_the_defect_Å": 3.88, "in_the_perfect_film": "Zn at 1.91 Å (4 O), Zn at 1.92 Å (4 O), Zn at 2.04 Å (4 O), In at 2.13 Å (5 O)", "moved_from_there_Å": 0.15, "in_the_perfect_film_in_r²SCAN": {"C_Q_MHz": -2.37, "η": 0.22}, "C_Q_MHz": {"r²SCAN": -2.02, "LAK": -1.99, "HSE06": -1.99}, "η": {"r²SCAN": 0.68, "LAK": 0.61, "HSE06": 0.8}}, {"nucleus": "¹¹⁵In of atom 21", "is": "the nearest metal to an H on metal", "neighbours": "O at 2.10, 2.21, 2.25 and 2.32 Å; H at 1.75 Å; nearest metal Ga at 3.06 Å", "from_the_defect_Å": 1.75, "in_the_perfect_film": "O at 2.10, 2.16, 2.21, 2.32, 2.38 and 2.41 Å; nearest metal Zn at 3.05 Å", "moved_from_there_Å": 0.18, "in_the_perfect_film_in_r²SCAN": {"C_Q_MHz": -233, "η": 0.32}, "C_Q_MHz": {"r²SCAN": -432, "LAK": -430, "HSE06": -452}, "η": {"r²SCAN": 0.34, "LAK": 0.34, "HSE06": 0.35}}], "other_atoms_within_4_Å": {"columns": "the atom (and its neighbours), its distance from the defect in Å, C_Q in MHz in the perfect film in r²SCAN, the same here in r²SCAN, LAK and HSE06, and η here in r²SCAN", "rows": ["In 28 (5 O and 1 H, was 5 O) 2.09 115 -139 -139 -146 0.79", "O 87 (InGa2) 2.41 5.78 4.30 4.12 4.46 0.15", "O 131 (In2Ga) 2.52 4.26 4.24 3.89 4.52 0.48", "O 147 (InZn3, was In2Zn) 2.61 6.14 3.85 3.74 3.90 0.95", "O 152 (In3Zn) 2.67 -2.12 -2.20 -2.09 -2.24 0.64", "O 84 (InGa, was In2Ga) 2.72 5.04 4.18 3.95 4.36 0.75", "Zn 67 (4 O) 2.90 -25.2 32.0 32.7 32.5 0.44", "Ga 47 (4 O) 2.96 -14.0 18.1 18.2 19.0 0.87", "O 91 (InGaZn2) 2.98 -2.95 -2.75 -2.63 -2.88 0.41", "O 101 (In2Zn2) 3.00 2.80 2.26 2.12 2.36 0.49", "In 23 (6 O) 3.06 -66 74 72 77 0.69", "Ga 36 (4 O, was 5 O) 3.07 -18.2 -19.0 -19.2 -19.9 0.47", "O 77 (In2Zn2) 3.10 2.12 2.37 2.32 2.39 0.63", "O 163 (In2GaZn) 3.40 3.14 -2.46 -2.25 -2.61 0.74", "O 72 (In3Ga) 3.55 1.56 1.47 1.41 1.54 0.56", "Zn 65 (5 O, was 4 O) 3.64 20.5 20.0 20.4 20.2 0.48", "O 80 (In3Zn) 3.75 2.86 -3.33 -3.15 -3.50 0.86", "O 130 (In2GaZn) 3.84 2.68 2.56 2.43 2.67 0.61", "Zn 48 (5 O) 3.88 -11.3 -10.1 -10.3 -10.3 0.65"]}, "run_times": ["r²SCAN ground state, with core levels and field gradients, in VASP, 2 runs (168 to 169 atoms): 425 to 534 s each on 16 vCPUs (Intel Xeon).", "LAK ground state, with core levels and field gradients, in VASP (169 atoms): 510 s on 16 vCPUs (AMD EPYC).", "HSE06 ground state, with core levels and field gradients, in VASP (169 atoms): 3,185 s on 16 vCPUs (AMD EPYC)."]}